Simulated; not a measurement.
{"formula": "Ca3HfZr2N6", "space_group": "C2/m", "property": "point defect", "of": {"defect": "Zr vacancy"}, "method": {"name": "HSE06 supercell at one k-point, with the atoms held where r²SCAN left them after a search in PBEsol, and corrected for its size", "program": "VASP 6.6.1, with our DFT code for the band gap and the permittivities, our DFT code for the step to the valence-band top, and pydefect 0.10.1 for the correction", "known_error": "This sort of defect wasn't checked systematically, but donors' levels deeper than 0.1 eV were 0.3 eV from measured ones on average, and anion vacancies' 0.5 eV. Any check of this hybrid's levels against measurement, here or in the notes, used r²SCAN's step from the supercell's highest filled level to the valence-band top. None was repeated with the hybrid's own step, which is used here. That step is calculated in our DFT code, and is taken to be the same in VASP."}, "notes": ["Charges from +2 to −4 were calculated, in a supercell of 72 atoms whose images lie 9.9 Å apart. There, at one mean-value k-point, away from Γ, VASP relaxed 58 defect structures with PBEsol, and then, with r²SCAN, the best at each charge that the defect held. A relaxation stops, often at its first step in the second functional, once it is predicted to gain under 4 meV more in the first or 8 meV in the second, and that gain is counted. One that runs out of steps may have up to 50 meV left. The size correction (after Kumagai and Oba) uses a static permittivity of 29 to 93 by axis.", "At a charge of −2 or above, the vacancy's holes can bond the anions around it in many ways. So further starting structures brought those anions together, or moved one towards the empty site. The most promising new structures, if any, were also relaxed in r²SCAN, and count where it finds them clearly lower. A still lower one isn't ruled out.", "Only the nearest neighbours are listed, so longer bonds may be left out."], "caution": "Some of these results are doubtful; see the notes after them.", "values": {"host_band_gap_eV": 1.41, "stable_charges": [2, -4], "further_charges_may_be_stable": true, "transition_levels": [{"charges": "+2/-4", "above_valence_band_eV": null, "below_conduction_band_eV": null}]}, "structure": {"cell": {"a": 14.691, "b": 3.3, "c": 6.767, "beta": 105.31}, "sites": [["Ca", "2a", 0, 0, 0], ["Ca", "4i", 0.3335, 0, 0.6664], ["Hf", "2c", 0, 0, 0.5], ["Zr", "4i", 0.3337, 0, 0.1672], ["N", "4i", 0.1578, 0, 0.6016], ["N", "4i", 0.1744, 0, 0.0638], ["N", "4i", 0.4927, 0, 0.2718]], "relaxed_in": "r²SCAN", "starting_structure": "a calculated one from the Alexandria database"}, "ground_state": {"method": "r²SCAN", "program": "our DFT code", "energy_above_hull_meV_per_atom": 1, "magnetic_order": "none"}, "notes_on_the_results": {"notes": ["VASP then ran HSE06 on eight of the defect's structures and on the perfect cell, with the atoms held. Those are the states that were stable in r²SCAN or might become so, and the hybrid hasn't tested any other charge. The valence-band top is the perfect cell's highest level, moved by HSE06's own step from its k-point to the true top, and the gap of 1.4 eV is HSE06's by our DFT code. These values leave out spin–orbit coupling, which narrows the ground state's gap by 0.02 eV. The step from the perfect cell's highest filled level to the valence-band top is 0.44 eV, by two HSE06 runs in our DFT code on r²SCAN's structures: the perfect supercell at its one k-point, and the crystal's own cell on a k-mesh. Having only one k-point shifts that level, usually downwards through the exact exchange, and counting the step from it cancels that error.", "A hybrid can put a charge's structures and spins in another order than r²SCAN does, and tends to favour bonds between anions. So any other one that r²SCAN had relaxed was to be repeated too, if by r²SCAN's differences of energy it would come within 0.2 eV of being stable in HSE06, or within 0.8 eV where it has more such bonds than r²SCAN's choice. None came so near.", "As the Fermi level rises through the gap, the defect's charge goes from +2 to −4.", "At a charge of −4, its 6 nearest N (at first 2.26 Å away) move about 0.2 Å outwards. At a charge of +2, one N atom nearby moves 2.0 Å, and then has 2 N at 1.34 Å.", "At a charge of +2, HSE06 leaves a force of 1.0 eV/Å, net of any in the perfect cell, on an atom, so that state might gain up to some tenths of an eV by relaxing.", "The study in r²SCAN has these doubts, which the hybrid hasn't tested. With the Fermi level at the conduction-band bottom, Ca on Zr's site and a distant vacancy of Ca together cost 1.9 eV less, so there this vacancy may turn into such a pair.", "Separate calculations, on this crystal or similar ones, suggest that, at a charge of −1, −2, −3 or −4, the vacancy may have a lower structure than this search found, in which an atom of another element has left its own site for the empty one. So the values that this is estimated to change most aren't given, and others may be off by some tenths of an eV. The other values and notes are for the structures that were found, which may persist behind a barrier that wasn't calculated.", "The remaining notes are on the crystal's structure and ground state.", "At its size, the gap in r²SCAN is typically 20 to 40% too narrow, by our tests, and can be under half the real one."]}, "run_times": {"this_property": ["Our DFT code, r²SCAN single point (12 atoms, 64 k-points): 11 s on 4 vCPUs (AMD EPYC).", "Our DFT code, HSE06 single point with band energies (12 atoms, 96 k-points, bands at 2 k-points): 52 min on 16 vCPUs (AMD EPYC).", "Our DFT code, r²SCAN single point with band energies (12 atoms, 135 k-points, bands at 4 k-points): 20 s on 4 vCPUs (Intel Xeon).", "Our DFT code, r²SCAN DFPT Γ-point phonons, permittivity and Born charges with their ground state (12 atoms, 160 k-points, further k-points of its own for the field's response): 89 s on 16 vCPUs (AMD EPYC).", "pydefect, finite-size charge corrections, 66 runs: 2 to 5 s each on 4 vCPUs, summing to 2.7 min.", "Our DFT code, HSE06 single point of the perfect supercell for the step to the valence-band top (72 atoms, 1 k-point): 50 s on 16 vCPUs (Intel Xeon).", "Our DFT code, HSE06 single point with band edges for the step to the valence-band top (12 atoms, 128 k-points): 50 s on 16 vCPUs (Intel Xeon).", "Its runs, timed or not, include those on the perfect crystal, and the semilocal search for the defect's structures."]}}